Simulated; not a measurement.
{"formula": "NiVAsO6", "space_group": "P-31c", "property": "effective masses", "method": {"name": "r²SCAN+U without spin–orbit coupling or phonons, as the bare bands' conductivity masses, averaged over each edge's carriers at 300 K", "program": "The DFT code and BoltzTraP2 26.3.1"}, "notes": ["A carrier's mass is the harmonic mean over directions.", "The distance to the next band is the least at one k-point, among the states within 0.1 eV of the edge.", "The moments are held in their order, which a real crystal may have lost at 300 K. Another order, even of nearly the same energy, can halve or double a heavy mass.", "These masses can depend strongly on the U, and with the same U two codes differed by a quarter in one of our tests. Real carriers in such a crystal may hop as small polarons, which are left out.", "The remaining notes are on the crystal's structure and ground state.", "In our tests on oxides of divalent Mn or Ni, the gap in r²SCAN with a U was mostly too narrow, by up to 1.8 eV.", "r²SCAN+U can choose the wrong magnetic order, or give one to a crystal that really has none."], "caution": "Some of these results are doubtful; see the notes after them.", "structure": {"cell": {"a": 4.83, "c": 8.784}, "sites": [["Ni", "2b", 0, 0, 0], ["V", "2c", "1/3", "2/3", 0.25], ["As", "2d", "2/3", "1/3", 0.25], ["O", "12i", 0.007, 0.3633, 0.6356]], "relaxed_in": "r²SCAN+U (U = 2.4 eV on Ni and 1 eV on V)", "starting_structure": "a calculated one from the Alexandria database"}, "values": {"electron_mass_mₑ": 1.2, "electron_masses_by_direction_mₑ": {"in the ab plane": 0.84, "along c": 6.1}, "electron_density_of_states_mass_mₑ": 1.5, "effective_density_of_conduction_states_at_300_K_per_cm3": 4.4e+19, "conduction_bottom_at": "Γ", "distance_to_the_next_conduction_band_of_its_spin_eV": 0.01, "hole_mass_mₑ": 3.8, "hole_masses_by_direction_mₑ": {"in the ab plane": 4.5, "along c": 2.9}, "hole_density_of_states_mass_mₑ": 11, "effective_density_of_valence_states_at_300_K_per_cm3": 9.7e+20, "valence_top_at": "M", "distance_to_the_next_valence_band_of_its_spin_eV": 0.02}, "ground_state": {"method": "r²SCAN+U", "program": "dft", "energy_above_hull_meV_per_atom": 76, "magnetic_order": "antiferromagnetic"}, "notes_on_the_results": {"on_the_method": {"known_error": "We have no test on magnets or on bands as narrow as its holes', whose masses depend strongly on the functional and the U, and whose real carriers often hop as small polarons."}}, "run_times": {"this_property": ["r²SCAN+U single point with band energies, 6 runs (18 atoms, 320 k-points, spin-polarised): from 12 s (bands at 1 k-point) to 52 s (bands at 320 k-points) on 16 vCPUs (AMD EPYC), summing to 3.1 min.", "BoltzTraP2, band interpolation and Boltzmann transport (18 atoms, 12 bands, 581 irreducible k-points): 20 s on 4 vCPUs (AMD EPYC).", "Together these used 51 vCPU-minutes."]}}